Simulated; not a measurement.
{"molecule": "BrF5", "what": "The cross section and rate for the ionisation of bromine pentafluoride by electrons, with its polarisability, in the gas", "formula": "BrF5", "about": "Each species is calculated as one molecule in vacuum, in its lowest form found. Molecules are chosen to fill series, and some have never been made.", "series": ["The ions of MF5, in the gas", "The ions of BrFₙ, in the gas"], "method": {"structure": "The lowest form found of the neutral, a singlet, from starts that the learned potential OrbMol-v2 proposed. It was relaxed in ωB97X-D3(BJ), in PySCF.", "cross_section": "The binary-encounter-Bethe (BEB) model of Kim and Rudd (Phys. Rev. A 50, 3954), a formula with no fitted constant, on the binding and kinetic energies of Hartree–Fock orbitals from PySCF 2.15.1. Those are in def2-TZVP. The level with the largest share (94%) of the orbital that ωB97X-D3(BJ)'s ion lacks is moved to ωB97M-V's vertical ionisation energy, as is any that lies above that, and the others keep Hartree–Fock's energies, which are often too deep. The rates depend strongly on those levels, so they're rougher than the peak. It's the total over all the ions that a collision gives, but leaves out excitation followed by autoionisation. Orbitals of like energies are listed together. Atoms beyond Ne have that basis uncontracted, and SBKJC core potentials, after Huo and Kim (Chem. Phys. Lett. 319, 576). Ionisation from those cores is left out.", "on_G₀W₀'s_levels": "The same sum, on ωB97X-D3(BJ)'s orbitals in that basis, with their binding energies from PySCF's G₀W₀ (density-fitted, by analytic continuation), and with no level moved. Each estimates a band of the photoelectron spectrum, without spin–orbit coupling, though beyond about 20 eV a real band often breaks up into satellites. Levels that DFT puts deeper than 40 eV only keep DFT's energies, and are marked so. A level's make-up is Löwdin's, in the free atoms' orbitals.", "dipole_and_polarisability": "ωB97M-V without its VV10 term, in PySCF, with all electrons in x2c-TZVPPall and diffuse functions. The polarisability is the electronic part alone, from the dipole in small static fields."}, "checks_against_measurements": ["On 13 measured peak cross sections of main-group molecules (etchants, CO2 and halides of Si, Ga, Ge and Sn), BEB on Hartree–Fock's levels is off by a mean of 1.54 Å² (20.6%), and it misses the limits that were set beforehand (20% in values, 50% in their differences, and 85% of those with the right sign). Its mean signed error is -9.8%, and its largest is 3.71 Å². Its differences between related molecules are 38% off, and 10 of the 11 that are clearly not zero have the right sign. On those 13, BEB on G₀W₀'s levels is off by 22.7%, and misses the limits too. On 7 more (alcohols, oxides of nitrogen and C2H2), which are too few to judge, the two are off by 12.5% and 20.6%, or 16.1% and 19.5% with a rough value for SiMe4.", "The rates, and the cross sections away from the peak, aren't checked.", "On 240 measured photoelectron bands up to 20 eV, of 50 small closed-shell molecules with no metal (matched in order), G₀W₀ is off by a mean of 0.24 eV (1.6%) and at most 1.0 eV, which passes the limit of 3% that was set beforehand. On 58 measured first bands of closed shells, many with heavy atoms, G₀W₀ is off by a mean of 0.15 eV (1.3%) and at most 0.5 eV, which passes the limit of 3% that was set beforehand. Radicals' aren't checked.", "On 16 measured polarisabilities (of hydrides, halides, three metallocenes and OsO4), ωB97M-V is off by a mean of 0.31 Å³ (3.6%), which passes the limit of 6% that was set beforehand, as do its trends. It had no case like this one, so this counts as unchecked."], "vertical_ionisation_energy_eV": {"ωB97M-V": 13.48, "PBE0-D3(BJ)": 13.37, "r²SCAN-D4": 13.13, "B2GP-PLYP-D3(BJ)": 13.65, "CCSD(T)": 13.6}, "Hartree–Fock_orbitals_[binding_eV,kinetic_eV,electrons]": [[14.7, 73.0, 2, "moved to the ionisation energy"], [18.0, 93.1, 2], [18.5, 88.0, 8], [18.8, 87.9, 6], [20.5, 76.8, 2], [20.9, 80.3, 4], [23.2, 59.3, 2], [23.6, 65.5, 4], [32.3, 55.9, 2], [44.4, 103.3, 6], [44.8, 104.2, 2], [47.8, 80.1, 2], [717.3, 1013.5, 10]], "BEB_cross_section_Å²": {"15 eV": 0.0581, "20 eV": 0.434, "30 eV": 2.53, "50 eV": 5.28, "70 eV": 6.61, "100 eV": 7.34, "200 eV": 7.0, "500 eV": 4.74, "1000 eV": 3.05}, "its_peak": {"eV": 124, "Å²": 7.46}, "BEB_rate_coefficient_for_Maxwellian_electrons_m³_per_s": {"kT = 2 eV": {"value": 1e-17, "with_the_methods'_highest_and_lowest_ionisation_energies": [9.7e-18, 1.2e-17]}, "kT = 3 eV": {"value": 1.9e-16, "with_the_methods'_highest_and_lowest_ionisation_energies": [1.8e-16, 2e-16]}, "kT = 5 eV": {"value": 2.5e-15, "with_the_methods'_highest_and_lowest_ionisation_energies": [2.5e-15, 2.6e-15]}, "kT = 10 eV": {"value": 2.4e-14, "with_the_methods'_highest_and_lowest_ionisation_energies": [2.4e-14, 2.5e-14]}}, "on_G₀W₀'s_levels": {"G₀W₀_levels_[binding_eV,kinetic_eV,electrons,make-up]": [[13.6, 81.0, 2, "73% F 2p"], [15.2, 95.1, 2, "100% F 2p"], [15.6, 94.2, 4, "100% F 2p"], [16.0, 88.5, 6, "100% F 2p"], [16.5, 87.0, 4, "97% F 2p"], [17.8, 78.0, 6, "98% F 2p"], [20.9, 63.3, 6, "61% F 2p, 28% Br 4p"], [28.5, 64.9, 2, "44% Br 4s, 36% F 2s"], [37.2, 109.8, 2, "99% F 2s"], [38.1, 101.5, 6, "87% F 2s"], [40.4, 70.2, 2, "62% F 2s, 28% Br 4s", "DFT's"], [675.2, 1012.9, 10, "100% F 1s", "DFT's"]], "BEB_cross_section_Å²": {"15 eV": 0.0471, "20 eV": 1.11, "30 eV": 3.85, "50 eV": 7.04, "70 eV": 8.46, "100 eV": 9.15, "200 eV": 8.47, "500 eV": 5.63, "1000 eV": 3.6}, "its_peak": {"eV": 115, "Å²": 9.2}, "BEB_rate_coefficient_for_Maxwellian_electrons_m³_per_s": {"kT = 2 eV": 2e-17, "kT = 3 eV": 3.6e-16, "kT = 5 eV": 4.4e-15, "kT = 10 eV": 3.6e-14}, "agreement": "Its first level, at 13.63 eV, is 1% above ωB97M-V's vertical ionisation energy. Its peak is 23% above that on Hartree–Fock's levels, and its rate at kT = 3 eV is 96% above theirs."}, "in_ωB97M-V": {"dipole_moment_D": 1.49, "mean_polarisability_Å³": 5.83}, "atoms_in_ωB97X-D3(BJ)_Å": "Br 0.000 0.000 0.000; F -0.986 0.531 -1.362; F 0.664 1.569 -0.087; F -1.158 0.741 1.104; F 1.294 -0.417 -1.123; F 1.118 -0.210 1.348", "run_times": ["ωB97X-D3(BJ) relaxations of a neutral species, with its vibrations, and its single points in four functionals and with spin–orbit coupling, and its ions at that structure, its Hartree–Fock orbitals and its dipole in small fields, in PySCF (6 atoms): 954 s on 4 vCPUs (AMD EPYC).", "ωB97X-D3(BJ) single points of a neutral and its cation, with the neutral's Hartree–Fock orbitals and G0W0 levels, in PySCF (6 atoms): 55 s on 4 vCPUs (AMD EPYC)."]}